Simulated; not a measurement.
{"step": "SiH2Br2* → SiH2Br* + Br*", "face": "ZrSi₂(021)", "about": "Part of a network of reactions for the thermal atomic layer deposition of ZrSi2 on itself. The slab was cut from the crystal at rev-vdW-DF2's lattice (a = 3.698, b = 14.789, c = 3.674 Å), and is 8.9 Å thick, with its lowest 56% of atoms held and Si outermost. In rev-vdW-DF2 it had the lowest surface energy, by only 2.8%, of 36 endings of 9 low-index faces that aren't polar, each in its smallest cell, at chemical potentials midway between those of the film's equilibria with its two neighbouring solids. In rev-vdW-DF2's tests of this slab with Cl, CO and an adatom, a finer k-mesh than the energies' moved an energy of adsorption by up to 0.02 eV (1.3%), a wider cell (where the site was the same) by 0.03 eV (2.3%), and more held layers by 0.10 eV (7.1%), where the percentages are of those energies' mean size. By rev-vdW-DF2's static energies this ending would take up more Si even at the film's Si-poor limit, so a lone fragment here binds to a face that would probably be partly covered.", "method": "Plane-wave PAW DFT in our DFT code. rev-vdW-DF2 made the structures and vibrations, from starts that learned potentials proposed, and r²SCAN+rVV10, optB88-vdW and RPBE are single points on those structures. optB88-vdW is close kin to rev-vdW-DF2, so their agreement shows little, and RPBE has no dispersion, so it binds large fragments too weakly. A star marks what is adsorbed. Each fragment is alone in its cell on a clean face, where a film that grows is crowded and rough. Energies are electronic, with no zero-point energy unless they say so. The slab is Zr18Si36, with its lowest 30 atoms held, in a cell of 0.92 nm² by 25 Å, with a dipole correction. Its k-mesh is 2×2 shifted for structures and 3×3 for energies, which are extrapolated from a Gaussian smearing of 0.2 eV. Each energy had a search for lower electronic states. rev-vdW-DF2's also tested for a magnet, and the other methods have spin only where it found one. Wavenumbers are with the slab held still, so by the reduced mass the stretch of a bond to one of its atoms is too low, by up to about half where that atom is much the lighter. Reactants and products are each at their lowest found, and apart, from runs that aren't among those timed here. For a metal complex that any cycle doses, a whole silane, H2, O2, O3 and N2O, that is only among the forms in which it lands from the gas. Free molecules and solids were relaxed in rev-vdW-DF2 too, in cells and meshes of their own, and each method has one cutoff for them and the slab. Atoms count as bonded within 1.22 times the sum of their covalent radii plus 0.1 Å, and hollows of different stacking aren't told apart.", "search": "The learned potential PET-MAD began 18 scans and 40 guesses with the bonds half made, and refined the lowest, which it also tried at 24 other places. Another learned potential climbed from 32 copies of the lowest tops. DFT tried 4 of the lowest paths, and a lower one may exist. Moves between sites and conformers are taken to be faster than the step. One calculator jumped between all these structures, which is the likely cause of any warning on its trajectory's energy.", "known_errors": ["Against 15 barriers of small molecules on Ru, Rh, Ir and NiAl, derived from measurements (three are those of functionals that match molecular beams, one of them RPBE), the mean absolute error was 0.41 eV (46% of the mean size) in rev-vdW-DF2, 0.50 (55%) in r²SCAN+rVV10, 0.35 (39%) in optB88-vdW and 0.16 (18%) in RPBE. On average rev-vdW-DF2 put the 7 from the gas 0.56 eV (77%) too low, the 5 splittings on the surface 0.29 eV (31%) too low and the 3 recombinations 0.28 eV (22%) too high. In rev-vdW-DF2, 29 differences between them of over 0.2 eV (0.87 on average) were 58% off, and 86% had the right sign. So rev-vdW-DF2 missed our pass mark (0.2 eV and 25%, with differences under 50% off and 85% right in sign). RPBE met it. Trends between faces are barely tested. No measured case had a halogen, a precursor or a large ligand, or was on Mo or a silicide.", "A random 162 steps were searched again on PET-MAD alone, about three times as hard and from another seed. In rev-vdW-DF2 its top was over 0.1 eV lower (about 14% of a typical barrier) in 24, and that much higher in 11. Only 10 of the lower ones were converged saddles that lead to the products, and those were at most 0.5 eV lower.", "As a test of the program alone, VASP made r²SCAN+rVV10 single points on the same structures for 1099 steps of smaller fragments without spin. Its barriers differed from our DFT code's by a mean 0.004 eV (0.6% of their mean size), and by at most 0.03."], "outcome": "The top is a saddle that was converged on DFT's forces, with a negative curvature along its mode. DFT relaxations from its two sides gave the structures before and after it. Those could stop at 0.05 eV/Å, so either may be a shelf and no true minimum. The saddle's mode hardly changes the reacting Br–Si distance, so it's mainly another motion, such as a turn, a slide or an approach to the slab.", "top_above_the_reactants_eV": {"rev-vdW-DF2": 0.22, "r²SCAN+rVV10": 0.21, "optB88-vdW": 0.25, "RPBE": 0.35, "range": "0.14 eV, 54% of their mean size (0.04 eV without RPBE)"}, "top_above_the_free_molecule_eV": {"rev-vdW-DF2": -0.33, "r²SCAN+rVV10": -0.32, "optB88-vdW": -0.33, "RPBE": 0.55, "range": "0.88 eV, 230% of their mean size (0.01 eV without RPBE)", "signs": "differ, but only by RPBE's"}, "reaction_energy_eV": {"rev-vdW-DF2": -1.69, "r²SCAN+rVV10": -1.85, "optB88-vdW": -1.62, "RPBE": -1.42, "range": "0.43 eV, 26% of their mean size (0.23 eV without RPBE)", "signs": "agree"}, "rates": {"about": "By transition-state theory, at kT/h over the highest in free energy of the top and the two sides, with no tunnelling, diffusion or count of equivalent paths. Where two fragments meet, a constant is per site, and is to be multiplied by both coverages. The adsorbate's atoms vibrate harmonically on a rigid slab, with imaginary modes and those under 50 cm⁻¹ raised to that, which understates the entropy of what is loosely bound.", "°C": [200, 300, 400], "forward": {"rev-vdW-DF2_zero_point_change_to_the_top_eV": -0.04, "rev-vdW-DF2_prefactor_over_the_top_at_300_°C_per_s": "2.5e+12", "log10_rate_constant_per_s": {"rev-vdW-DF2": [10.5, 10.8, 11.1], "r²SCAN+rVV10": [10.5, 10.9, 11.2], "optB88-vdW": [10.1, 10.5, 10.8], "RPBE": [9.1, 9.7, 10.1], "range": [1.4, 1.2, 1.1], "range_without_RPBE": [0.4, 0.4, 0.4]}}, "backward": {"rev-vdW-DF2_zero_point_change_to_the_top_eV": -0.03, "rev-vdW-DF2_prefactor_over_the_top_at_300_°C_per_s": "6.3e+12", "log10_rate_constant_per_s": {"rev-vdW-DF2": [-7.2, -3.7, -1.2], "r²SCAN+rVV10": [-8.9, -5.1, -2.4], "optB88-vdW": [-6.8, -3.4, -0.9], "RPBE": [-5.7, -2.4, -0.2], "range": [3.2, 2.7, 2.2], "range_without_RPBE": [2.1, 1.7, 1.5]}}, "from_the_gas": {"about": "Of an ideal gas that is trapped at every collision, and then either leaves or takes this step, on 15 sites a nm².", "collisions_per_site_and_s_at_10_Pa": [5900.0, 5300.0, 4900.0], "log10_chance_per_collision": {"rev-vdW-DF2": [-1.0, -1.5, -1.8], "r²SCAN+rVV10": [-1.1, -1.6, -1.8], "optB88-vdW": [-1.0, -1.5, -1.8], "RPBE": [-10.3, -9.2, -8.3], "range": [9.3, 7.7, 6.5], "range_without_RPBE": [0.1, 0.1, 0.0]}}}, "in_rev-vdW-DF2": {"apart": {"SiH2Br2*": "Si to 1 Zr; H to 1 Zr", "Br*": "Br to 1 Si and 1 Zr", "SiH2Br*": "Si to 1 Si and 1 Zr; H to 1 Zr"}, "along_the_path": {"before": {"eV_against_the_top_on_the_structures_mesh": -0.16, "parting_Br1–Si2_Å": 2.22, "bonded": "H to 1 Zr"}, "top": {"eV_against_the_top_on_the_structures_mesh": 0.0, "parting_Br1–Si2_Å": 2.29, "bonded": "Si to 1 Si and 1 Zr; H to 1 Zr"}, "after": {"eV_against_the_top_on_the_structures_mesh": -1.0, "parting_Br1–Si2_Å": 3.74, "bonded": "Br to 1 Si and 1 Zr; Si to 1 Si and 1 Zr; H to 1 Zr"}}, "at_the_top": {"bonds_to_the_slab_Å": {"Si2–Si(s)": [2.71], "Si2–Zr(s)": [3.21], "H3–Zr(s)": [2.03]}, "own_bonds_Å": {"Br1–Si2": 2.29, "Si2–H3": 1.56, "Si2–H4": 1.48, "Si2–Br5": 2.29}, "bader_charge_e": -0.23, "bader_charges_e": {"Br1": -0.62, "Si2": 2.29, "H3": -0.66, "H4": -0.61, "Br5": -0.64}, "work_function_eV": {"clean": 4.95, "with_it": 5.32}, "d_band_centre_of_the_bonded_atoms_when_clean_eV": 1.29, "largest_move_of_a_slab_atom_Å": 0.11, "wavenumbers_cm-1": "31i 28 34 39 78 106 182 267 305 350 543 714 1056 1771 2162", "structure_Å": "Br1 0.00 0.00 2.29; Si2 -1.55 -1.61 1.77; H3 -1.05 -2.75 0.84; H4 -2.97 -1.25 2.02; Br5 -1.20 -3.07 3.51; Zr(s) -1.08 -2.75 -1.19; Si(s) -1.82 -0.11 -0.47"}}, "notes": ["SiH2Br2* is taken as it lands from the gas, with no full bond from its Si to the slab. A form with one may be much lower, and may be the one in which it lands on another face.", "In RPBE the reactant lies above the free molecule at this structure, so that method's rates here mean little."], "run_times": ["a search for a fragment's poses with the learned potential PET-MAD (59 atoms): 279 s on 16 vCPUs (AMD EPYC).", "a search for a step's saddles with the learned potential PET-MAD (59 atoms): 1,419 s on 16 vCPUs (AMD EPYC).", "rev-vdW-DF2 search for a saddle and its ends in our DFT code, with the learned potential PET-MAD choosing the steps, 2 runs (59 atoms): 473 to 1,170 s each on 16 vCPUs (Intel Xeon).", "rev-vdW-DF2 relaxation of a slab in our DFT code (54 atoms): 18 s on 16 vCPUs (AMD EPYC).", "rev-vdW-DF2 single point on a slab in our DFT code, with a search for lower electronic states, 3 runs (54 to 59 atoms): 11 to 122 s each on 16 vCPUs (AMD EPYC).", "r²SCAN+rVV10 single point on a slab in our DFT code, with a search for lower electronic states, 2 runs (54 to 59 atoms): 72 to 105 s each on 16 vCPUs (AMD EPYC, Intel Xeon).", "optB88-vdW single point on a slab in our DFT code, with a search for lower electronic states, 2 runs (54 to 59 atoms): 26 to 50 s each on 16 vCPUs (AMD EPYC, Intel Xeon).", "RPBE single point on a slab in our DFT code, with a search for lower electronic states, 2 runs (54 to 59 atoms): 16 to 47 s each on 16 vCPUs (AMD EPYC, Intel Xeon).", "searches for saddles and their ends with a learned potential, and not DFT (59 atoms): 18 s on one shared H100.", "rev-vdW-DF2 force constants of an adsorbate by finite differences in our DFT code (59 atoms): 157 s on 16 vCPUs (AMD EPYC)."]}